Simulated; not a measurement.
{"material": "Cmmm Nb₅B₆(010) on P4/mbm Hf₃Ge₂(100)", "family": "joints between two conductors", "design": {"substrate": "Hf3Ge2", "film": "Nb5B6", "fit": 1}, "method": "One abrupt interface between two stoichiometric slabs in vacuum, at 0 K, with the film strained to the substrate. Indices are on the axes of each space group's standard setting. Each crystal was relaxed beforehand in r²SCAN+rVV10 in VASP. The learned potential PET-MAD ranked its faces and endings, and with D3 chose the arrangement, and but for magnetic metals and some other magnets set the film's thinning and inner displacements and each slab's far face, which DFT holds as they are. r²SCAN+rVV10 in our DFT code (PAW, 480 eV, dipole correction) relaxed up to 6 Å on each side of the interface, and the same atoms of each slab alone, for up to three pairs of endings. The values are those of the pair with the highest work of separation less the cost of its two cuts, which is the potential's less what the bare slabs gain in DFT.", "check_against_measurements": {"summary": "The works were compared with published values for 30 pairs. The 6 pairs of solid elements, whose values rest on estimated surface energies, were 0.27 J/m² off (root mean square), but the 24 of a metal on a carbide, nitride or boride, mostly measured as liquid drops and then raised by 28% (the median by which the solid metals' calculated surface energies exceed their liquids' measured surface tensions), were 1.3 J/m² too high on average, and their differences hardly beat predicting none (1.15 against 1.26 J/m²). The work functions of 41 faces, nearly all of elements, were 0.31 eV off, and 0.11 eV too low on average. Works between other compounds, and the distance, are unchecked. About a fifth of the library was added after this comparison: most of its magnets, ordered alloys and semimetals, every crystal of over 24 atoms, and those with Pr, Nd or a noble gas.", "properties": {"work of separation": {"bar": "missed, with an error in a change of 1.18 J/m², against a bar of 0.45 and 1.44 for predicting no change", "least_change_taken_as_resolved": "1.45 J/m²"}, "contact potential": {"bar": "missed, with an error in a change of 0.41 eV, against a bar of 0.30 and 0.82 for predicting no change", "least_change_taken_as_resolved": "0.45 eV"}}}, "warnings": ["Nothing tests how far the two crystals would react in time, or whether this interface could be grown. Other faces, endings or oxygen contents can give very different values."], "substrate": {"formula": "Hf3Ge2", "space_group": "P4/mbm", "lattice_lengths_A": [7.088, 7.088, 3.684], "face": "(100)", "cells_in_the_ending": 1, "outer_planes_before_relaxing": "Hf, HfGe at 1.1 Å, HfGe at 2.5 Å", "on_the_relaxed_bare_face": "each element's outermost atom lies at a depth of 0.0 Å for Hf and 0.8 Å for Ge", "bare_work_function_eV": 3.39}, "film": {"formula": "Nb5B6", "space_group": "Cmmm", "lattice_lengths_A": [3.152, 22.757, 3.299], "face": "(010)", "cells_in_the_ending": 1, "outer_planes_before_relaxing": "Nb, B at 0.7 Å, B at 1.8 Å, Nb at 2.5 Å", "on_the_relaxed_bare_face": "each element's outermost atom lies at a depth of 0.0 Å for Nb and 0.7 Å for B", "note": "The lattice lengths are the unstrained crystal's, and the bare levels the strained film's.", "bare_work_function_eV": 4.04}, "fit": "5 cells of Nb₅B₆(010) on 2 of Hf₃Ge₂(100), with [201] along [010], in 52.2 Å² and 150 atoms; the film is strained by +2.2% and −1.7% in the plane and +0.1% along its normal", "values": {"work_of_separation_J_per_m2": 4.31, "shortest_distance_across_A": 2.55, "contact_potential_eV": 0.65}, "standard_errors": {"work_of_separation_J_per_m2": 0.02}, "definitions": {"work_of_separation_J_per_m2": "The energy to part the interface into two relaxed slabs, with the film still strained.", "shortest_distance_across_A": "The shortest distance between an atom of the substrate and one of the film.", "contact_potential_eV": "The film's work function less the substrate's, on the bare faces that join.", "standard_errors": "Rough allowances for tied endings, a field in a slab, charge in r²SCAN's bands or a semimetal's gap on the k-mesh. They aren't statistical, and leave out the method's own error."}, "search": ["the learned potential PET-MAD, with D3's dispersion, relaxed 32 placings of 4 pairs of endings, and has a work of separation of 4.38 J/m² for this one", "Hf₃Ge₂ ends, before relaxing and in one cell of its face, in Hf, HfGe at 1.1 Å, HfGe at 2.5 Å", "Nb₅B₆ ends, before relaxing and in one cell of its face, in Nb, B at 0.7 Å, B at 1.8 Å, Nb at 2.5 Å"], "other_endings": ["in the same DFT with Nb₅B₆ ending in Nb, B at 0.7 Å, B at 1.7 Å, Nb at 2.6 Å, which ranks 0.03 J/m² behind: contact potential +0.65 eV and work of separation 4.27 J/m², with a bare work function of 4.05 eV for Nb₅B₆ and B–Hf nearest across (its joined cell's furthest atom, of Hf, moved 0.44 Å)", "in the same DFT with Hf₃Ge₂ ending in HfGe, HfGe at 1.6 Å, Hf at 2.6 Å, which ranks 0.68 J/m² behind: contact potential −0.09 eV and work of separation 3.62 J/m², with a bare work function of 4.14 eV for Hf₃Ge₂ and B–Ge nearest across (its joined cell's furthest atom, of Ge, moved 0.79 Å)", "another pair of endings ties with the first, in this ranking or in the potential's alone, so its values could have come first"], "bonding": "shortest distance across 2.55 Å (B–Hf, the film's atom first); contacts within 1.17 times their covalent radii and 0.7 Å of both atoms' shortest: B–Hf 3.8 per nm² at 2.55–2.59 Å, Nb–Ge 5.7 per nm² at 2.64–2.82 Å, Nb–Hf 23.0 per nm² at 2.65–3.45 Å", "structure": {"cell_A": [[0.0, 7.088, 0.0], [-7.368, 0.0, 0.0], [0.0, 0.0, 50.4]], "symbols": "Ge Hf Hf Ge Hf Ge Hf Hf Ge Hf Ge Hf Hf Ge Hf Ge Hf Hf Ge Hf Ge Hf Hf Ge Hf Ge Hf Hf Ge Hf Ge Hf Hf Ge Hf Ge Hf Hf Ge Hf Nb B B Nb B B Nb Nb B B Nb Nb B B Nb B B Nb Nb B B Nb Nb B B Nb B B Nb Nb B B Nb Nb B B Nb B B Nb Nb B B Nb Nb B B Nb B B Nb Nb B B Nb Nb B B Nb B B Nb Nb B B Nb Nb B B Nb B B Nb Nb B B Nb Nb B B Nb B B Nb Nb B B Nb Nb B B Nb B B Nb Nb B B Nb Nb B B Nb B B Nb Nb B B Nb", "substrate_atoms": 40, "positions_from_the_learned_potential_A": [[-3.68, 2.69, 7.33], [-1.84, 4.57, 7.77], [-1.84, 1.26, 8.73], [-3.68, 6.18, 8.92], [-3.68, 3.55, 9.99], [-3.68, 0.92, 10.85], [-1.84, 5.89, 11.11], [-1.84, 2.34, 12.28], [-3.68, 4.47, 12.56], [-3.68, 0.0, 13.48], [-3.68, 2.62, 14.41], [-1.84, 4.75, 14.69], [-1.84, 1.21, 15.82], [-3.69, 6.17, 16.09], [-3.73, 3.58, 17.07], [-3.69, 1.01, 17.91], [-1.89, 5.76, 18.17], [-1.81, 2.5, 19.42], [-3.77, 4.47, 19.91], [-3.34, 0.26, 20.43], [-7.37, 2.69, 7.33], [-5.53, 4.57, 7.77], [-5.53, 1.26, 8.73], [-0.0, 6.18, 8.92], [-7.37, 3.55, 9.99], [-7.37, 0.92, 10.85], [-5.53, 5.89, 11.11], [-5.53, 2.34, 12.28], [0.0, 4.47, 12.56], [0.0, 0.0, 13.48], [0.0, 2.62, 14.41], [-5.53, 4.75, 14.69], [-5.53, 1.2, 15.81], [-7.36, 6.16, 16.1], [-7.33, 3.52, 16.99], [-0.01, 0.93, 17.94], [-5.48, 5.93, 18.24], [-5.6, 2.18, 19.67], [-7.23, 4.31, 19.54], [-0.19, 6.75, 20.39], [-1.7, 3.45, 43.07], [-2.44, 5.57, 42.37], [-3.18, 4.16, 41.42], [-0.97, 4.86, 40.53], [-3.18, 4.16, 39.63], [-3.92, 2.74, 38.67], [-1.7, 3.45, 37.94], [-2.44, 5.57, 36.11], [-1.7, 3.45, 35.37], [-2.44, 2.03, 34.33], [-3.18, 4.16, 33.58], [-0.97, 4.87, 31.76], [-3.18, 4.16, 31.02], [-2.44, 5.57, 30.05], [-1.7, 3.45, 29.15], [-3.91, 2.74, 28.25], [-3.18, 4.16, 27.29], [-0.97, 4.87, 26.56], [-3.18, 4.15, 24.75], [-0.94, 4.87, 23.96], [-1.69, 3.46, 23.06], [-2.42, 5.47, 22.17], [-4.65, 4.86, 43.07], [-5.39, 6.99, 42.37], [-6.13, 5.57, 41.42], [-3.92, 6.28, 40.53], [-6.13, 5.57, 39.63], [-6.86, 4.16, 38.67], [-4.65, 4.87, 37.94], [-5.39, 6.99, 36.11], [-4.65, 4.87, 35.37], [-5.39, 3.45, 34.33], [-6.12, 5.58, 33.58], [-3.91, 6.28, 31.76], [-6.12, 5.58, 31.02], [-5.39, 6.99, 30.05], [-4.65, 4.87, 29.15], [-6.86, 4.16, 28.25], [-6.13, 5.57, 27.29], [-3.92, 6.28, 26.56], [-6.14, 5.57, 24.73], [-3.91, 6.27, 23.96], [-4.67, 4.85, 23.04], [-5.41, 6.99, 22.23], [-0.23, 6.28, 43.07], [-0.97, 1.32, 42.37], [-1.7, 6.99, 41.42], [-6.86, 0.61, 40.53], [-1.71, 6.99, 39.63], [-2.44, 5.57, 38.67], [-0.23, 6.28, 37.94], [-0.97, 1.32, 36.11], [-0.23, 6.28, 35.37], [-0.97, 4.87, 34.33], [-1.7, 6.99, 33.58], [-6.86, 0.61, 31.76], [-1.7, 6.99, 31.02], [-0.97, 1.32, 30.05], [-0.23, 6.28, 29.15], [-2.44, 5.57, 28.25], [-1.7, 6.99, 27.29], [-6.86, 0.61, 26.56], [-1.71, 6.98, 24.71], [-6.86, 0.62, 23.97], [-0.24, 6.28, 22.93], [-1.0, 1.4, 22.23], [-3.18, 0.61, 43.07], [-3.92, 2.74, 42.37], [-4.65, 1.32, 41.42], [-2.44, 2.03, 40.53], [-4.65, 1.32, 39.63], [-5.39, 6.99, 38.67], [-3.18, 0.61, 37.94], [-3.91, 2.74, 36.11], [-3.18, 0.61, 35.37], [-3.91, 6.28, 34.33], [-4.65, 1.32, 33.58], [-2.44, 2.03, 31.76], [-4.65, 1.32, 31.02], [-3.91, 2.74, 30.05], [-3.18, 0.61, 29.15], [-5.39, 6.99, 28.25], [-4.65, 1.32, 27.29], [-2.44, 2.03, 26.56], [-4.65, 1.32, 24.73], [-2.46, 2.03, 23.98], [-3.18, 0.58, 22.95], [-3.89, 2.76, 22.13], [-6.13, 2.03, 43.07], [-6.86, 4.16, 42.37], [-0.23, 2.74, 41.42], [-5.39, 3.45, 40.53], [-0.23, 2.74, 39.63], [-0.97, 1.32, 38.67], [-6.13, 2.03, 37.94], [-6.86, 4.16, 36.11], [-6.12, 2.03, 35.37], [-6.86, 0.61, 34.33], [-0.23, 2.74, 33.58], [-5.39, 3.45, 31.76], [-0.23, 2.74, 31.02], [-6.86, 4.16, 30.05], [-6.12, 2.03, 29.15], [-0.97, 1.32, 28.25], [-0.23, 2.74, 27.29], [-5.39, 3.45, 26.56], [-0.22, 2.75, 24.74], [-5.38, 3.44, 23.96], [-6.11, 2.05, 23.0], [-6.85, 4.16, 22.13]], "relaxed_positions_A": [[-3.68, 2.69, 7.33], [-1.84, 4.57, 7.77], [-1.84, 1.26, 8.73], [-3.68, 6.18, 8.92], [-3.68, 3.55, 9.99], [-3.68, 0.92, 10.85], [-1.84, 5.89, 11.11], [-1.84, 2.34, 12.28], [-3.68, 4.47, 12.56], [-3.68, 0.0, 13.48], [-3.68, 2.62, 14.41], [-1.84, 4.75, 14.69], [-1.84, 1.21, 15.83], [-3.69, 6.18, 16.11], [-3.72, 3.59, 17.08], [-3.7, 1.01, 17.93], [-1.92, 5.79, 18.23], [-1.79, 2.49, 19.44], [-3.77, 4.47, 19.94], [-3.34, 0.3, 20.47], [-7.37, 2.69, 7.33], [-5.53, 4.57, 7.77], [-5.53, 1.26, 8.73], [-0.0, 6.18, 8.92], [-7.37, 3.55, 9.99], [-7.37, 0.92, 10.85], [-5.53, 5.89, 11.11], [-5.53, 2.34, 12.28], [0.0, 4.47, 12.56], [0.0, 0.0, 13.48], [0.0, 2.62, 14.41], [-5.53, 4.75, 14.69], [-5.53, 1.21, 15.84], [-7.37, 6.16, 16.12], [-7.34, 3.53, 17.02], [-0.0, 0.94, 17.97], [-5.47, 5.94, 18.27], [-5.6, 2.19, 19.71], [-7.24, 4.33, 19.57], [-0.19, 6.77, 20.42], [-1.68, 3.45, 43.11], [-2.42, 5.57, 42.41], [-3.15, 4.16, 41.46], [-0.94, 4.86, 40.57], [-3.15, 4.16, 39.67], [-3.89, 2.74, 38.71], [-1.68, 3.45, 37.98], [-2.42, 5.57, 36.16], [-1.68, 3.45, 35.41], [-2.42, 2.03, 34.37], [-3.15, 4.16, 33.62], [-0.94, 4.87, 31.8], [-3.15, 4.16, 31.06], [-2.42, 5.57, 30.1], [-1.68, 3.45, 29.19], [-3.89, 2.74, 28.29], [-3.15, 4.16, 27.33], [-0.94, 4.87, 26.6], [-3.15, 4.15, 24.78], [-0.92, 4.87, 23.98], [-1.66, 3.46, 23.08], [-2.41, 5.47, 22.19], [-4.63, 4.86, 43.11], [-5.36, 6.99, 42.41], [-6.1, 5.57, 41.46], [-3.89, 6.28, 40.57], [-6.1, 5.57, 39.67], [-6.84, 4.16, 38.71], [-4.63, 4.87, 37.98], [-5.36, 6.99, 36.16], [-4.63, 4.87, 35.41], [-5.36, 3.45, 34.37], [-6.1, 5.58, 33.62], [-3.89, 6.28, 31.8], [-6.1, 5.58, 31.06], [-5.36, 6.99, 30.1], [-4.63, 4.87, 29.19], [-6.84, 4.16, 28.29], [-6.1, 5.57, 27.33], [-3.89, 6.28, 26.61], [-6.11, 5.58, 24.78], [-3.89, 6.27, 24.0], [-4.64, 4.86, 23.08], [-5.39, 6.99, 22.27], [-0.21, 6.28, 43.11], [-0.94, 1.32, 42.41], [-1.68, 6.99, 41.46], [-6.84, 0.61, 40.57], [-1.68, 6.99, 39.67], [-2.42, 5.57, 38.71], [-0.21, 6.28, 37.98], [-0.94, 1.32, 36.16], [-0.21, 6.28, 35.41], [-0.94, 4.87, 34.37], [-1.68, 6.99, 33.62], [-6.84, 0.61, 31.8], [-1.68, 6.99, 31.06], [-0.94, 1.32, 30.1], [-0.2, 6.28, 29.19], [-2.42, 5.57, 28.29], [-1.68, 6.99, 27.33], [-6.84, 0.61, 26.6], [-1.68, 6.98, 24.75], [-6.84, 0.63, 24.01], [-0.22, 6.28, 22.96], [-0.98, 1.4, 22.27], [-3.15, 0.61, 43.11], [-3.89, 2.74, 42.41], [-4.63, 1.32, 41.46], [-2.42, 2.03, 40.57], [-4.63, 1.32, 39.67], [-5.37, 6.99, 38.71], [-3.15, 0.61, 37.98], [-3.89, 2.74, 36.16], [-3.15, 0.61, 35.41], [-3.89, 6.28, 34.37], [-4.63, 1.32, 33.62], [-2.42, 2.03, 31.8], [-4.63, 1.32, 31.06], [-3.89, 2.74, 30.1], [-3.15, 0.61, 29.19], [-5.36, 6.99, 28.29], [-4.63, 1.32, 27.33], [-2.42, 2.03, 26.6], [-4.63, 1.32, 24.76], [-2.44, 2.03, 24.01], [-3.16, 0.6, 22.99], [-3.88, 2.76, 22.18], [-6.1, 2.03, 43.11], [-6.84, 4.16, 42.41], [-0.21, 2.74, 41.46], [-5.36, 3.45, 40.57], [-0.21, 2.74, 39.67], [-0.94, 1.32, 38.71], [-6.1, 2.03, 37.98], [-6.84, 4.16, 36.16], [-6.1, 2.03, 35.41], [-6.84, 0.61, 34.37], [-0.21, 2.74, 33.62], [-5.36, 3.45, 31.8], [-0.21, 2.74, 31.06], [-6.84, 4.16, 30.1], [-6.1, 2.03, 29.19], [-0.94, 1.32, 28.29], [-0.21, 2.74, 27.33], [-5.36, 3.45, 26.61], [-0.2, 2.75, 24.78], [-5.36, 3.44, 24.0], [-6.09, 2.05, 23.04], [-6.79, 4.17, 22.16]], "largest_force_eV_per_A": 0.014}, "run_times": ["structure search with the learned potential PET-MAD and D3 (150 atoms): 183 s on 16 vCPUs (Intel Xeon).", "r²SCAN+rVV10 relaxation of a slab in our DFT code, 7 runs (40 to 150 atoms): 37 to 304 s each on 16 vCPUs (AMD EPYC).", "r²SCAN+rVV10 single point of a slab in our DFT code, 7 runs (40 to 150 atoms): 44 to 468 s each on 16 vCPUs (AMD EPYC)."]}